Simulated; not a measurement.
{"step": "SiH2SiH2* → 2 SiH2*", "face": "Mo₃Si(110)", "about": "Part of a network of reactions for the thermal atomic layer deposition of Mo3Si on itself. The slab was cut from the crystal at rev-vdW-DF2's lattice (a = 4.891 Å), and is 6.7 Å thick, with its lowest 44% of atoms held and Si outermost. In rev-vdW-DF2 it had the lowest surface energy of 15 endings of 5 low-index faces that aren't polar, each in its smallest cell, at chemical potentials midway between those of the film's equilibria with its two neighbouring solids. In rev-vdW-DF2's tests of this slab with Cl, CO and an adatom, a finer k-mesh than the energies' moved an energy of adsorption by up to 0.008 eV (0.5%), a wider cell (where the site was the same) by 0.005 eV (0.3%), and more held layers by 0.05 eV (3.1%), where the percentages are of those energies' mean size.", "method": "Plane-wave PAW DFT in our DFT code. rev-vdW-DF2 made the structures and vibrations, from starts that learned potentials proposed, and r²SCAN+rVV10, optB88-vdW and RPBE are single points on those structures. optB88-vdW is close kin to rev-vdW-DF2, so their agreement shows little, and RPBE has no dispersion, so it binds large fragments too weakly. A star marks what is adsorbed. Each fragment is alone in its cell on a clean face, where a film that grows is crowded and rough. Energies are electronic, with no zero-point energy unless they say so. The slab is Mo48Si24, with its lowest 32 atoms held, in a cell of 1.35 nm² by 22.5 Å, with a dipole correction. Its k-mesh is 2×2 shifted for structures and 3×3 shifted for energies, which are extrapolated from a Gaussian smearing of 0.2 eV. Each energy had a search for lower electronic states. rev-vdW-DF2's also tested for a magnet, and the other methods have spin only where it found one. Wavenumbers are with the slab held still, so by the reduced mass the stretch of a bond to one of its atoms is too low, by up to about half where that atom is much the lighter. Reactants and products are each at their lowest found, and apart, from runs that aren't among those timed here. Atoms count as bonded within 1.22 times the sum of their covalent radii plus 0.1 Å, and hollows of different stacking aren't told apart.", "search": "The learned potential PET-MAD began 18 scans and 40 guesses with the bonds half made, and refined the lowest, which it also tried at 24 other places. Another learned potential climbed from 32 copies of the lowest tops. DFT tried 3 of the lowest paths, and a lower one may exist. Moves between sites and conformers are taken to be faster than the step. One calculator jumped between all these structures, which is the likely cause of any warning on its trajectory's energy.", "known_errors": ["Against 15 barriers of small molecules on Ru, Rh, Ir and NiAl, derived from measurements (three are those of functionals that match molecular beams, one of them RPBE), the mean absolute error was 0.41 eV (46% of the mean size) in rev-vdW-DF2, 0.50 (55%) in r²SCAN+rVV10, 0.35 (39%) in optB88-vdW and 0.16 (18%) in RPBE. On average rev-vdW-DF2 put the 7 from the gas 0.56 eV (77%) too low, the 5 splittings on the surface 0.29 eV (31%) too low and the 3 recombinations 0.28 eV (22%) too high. In rev-vdW-DF2, 29 differences between them of over 0.2 eV (0.87 on average) were 58% off, and 86% had the right sign. So rev-vdW-DF2 missed our pass mark (0.2 eV and 25%, with differences under 50% off and 85% right in sign). RPBE met it. Trends between faces are barely tested. No measured case had a halogen, a precursor or a large ligand, or was on Mo or a silicide.", "A random 162 steps were searched again on PET-MAD alone, about three times as hard and from another seed. In rev-vdW-DF2 its top was over 0.1 eV lower (about 14% of a typical barrier) in 24, and that much higher in 11. Only 10 of the lower ones were converged saddles that lead to the products, and those were at most 0.5 eV lower.", "As a test of the program alone, VASP made r²SCAN+rVV10 single points on the same structures for 1099 steps of smaller fragments without spin. Its barriers differed from our DFT code's by a mean 0.004 eV (0.6% of their mean size), and by at most 0.03."], "outcome": "The top is a saddle that was converged on DFT's forces, with a negative curvature along its mode. DFT relaxations from its two sides gave the structures before and after it. Those could stop at 0.05 eV/Å, so either may be a shelf and no true minimum.", "reaction_energy_eV": {"rev-vdW-DF2": -0.15, "r²SCAN+rVV10": -0.06, "optB88-vdW": -0.23, "RPBE": -0.12, "range": "0.17 eV, 121% of their mean size (0.17 eV without RPBE)", "signs": "agree"}, "in_rev-vdW-DF2": {"apart": {"SiH2SiH2*": "Si to 2 Mo and 2 Si (×2); H to 1 Mo (×2)", "SiH2*": "Si to 2 Mo and 2 Si; H to 1 Mo"}, "along_the_path": {"before": {"eV_against_the_top_on_the_structures_mesh": -0.72, "parting_Si1–Si4_Å": 2.54, "bonded": "Si to 2 Mo and 2 Si (×2); H to 1 Mo (×2)"}, "top": {"eV_against_the_top_on_the_structures_mesh": 0.0, "parting_Si1–Si4_Å": 3.57, "bonded": "Si to 3 Mo and 1 Si; H to 1 Mo (×2); Si to 2 Mo and 2 Si"}, "after": {"eV_against_the_top_on_the_structures_mesh": -0.89, "parting_Si1–Si4_Å": 4.95, "bonded": "Si to 2 Mo and 2 Si (×2); H to 1 Mo (×2)"}}, "at_the_top": {"bonds_to_the_slab_Å": {"Si1–Si(s)": [2.23], "Si1–Mo(s)": [2.42, 2.93, 3.12], "H2–Mo(s)": [1.79], "Si4–Si(s)": [2.41, 2.78], "Si4–Mo(s)": [2.46, 2.59], "H6–Mo(s)": [1.83]}, "own_bonds_Å": {"Si1–H2": 1.75, "Si1–H3": 1.49, "Si4–H5": 1.5, "Si4–H6": 1.71}, "bader_charge_e": -0.41, "bader_charges_e": {"Si1": 0.85, "H2": -0.43, "H3": -0.62, "Si4": 0.93, "H5": -0.61, "H6": -0.53}, "work_function_eV": {"clean": 4.7, "with_it": 4.5}, "d_band_centre_of_the_bonded_atoms_when_clean_eV": -0.28, "largest_move_of_a_slab_atom_Å": 0.44, "wavenumbers_cm-1": "121i 128 226 275 333 343 391 414 440 580 610 632 925 1123 1534 1592 2115 2135", "structure_Å": "Si1 0.00 0.00 1.35; H2 0.80 1.56 1.26; H3 -0.04 -0.01 2.84; Si4 -2.58 2.47 1.48; H5 -2.51 2.60 2.97; H6 -3.42 3.95 1.35; Mo(s) 1.44 -1.76 -0.50; Mo(s) -2.42 0.91 -0.41; Mo(s) 0.77 1.34 -0.52; Si(s) -1.12 -1.35 -0.03; Mo(s) -3.29 4.02 -0.47; Si(s) -4.86 1.82 0.01; Si(s) -0.82 3.25 0.03"}}, "run_times": ["a search for a fragment's poses with the learned potential PET-MAD (78 atoms): 190 s on 16 vCPUs (AMD EPYC).", "a search for a step's saddles with the learned potential PET-MAD (78 atoms): 833 s on 16 vCPUs (AMD EPYC).", "rev-vdW-DF2 search for a saddle and its ends in our DFT code, with the learned potential PET-MAD choosing the steps, 2 runs (78 atoms): 534 to 1,050 s each on 16 vCPUs (AMD EPYC).", "rev-vdW-DF2 relaxation of a slab in our DFT code (72 atoms): 31 s on 16 vCPUs (AMD EPYC).", "rev-vdW-DF2 single point on a slab in our DFT code, with a search for lower electronic states, 3 runs (72 to 78 atoms): 19 to 279 s each on 16 vCPUs (AMD EPYC).", "r²SCAN+rVV10 single point on a slab in our DFT code, with a search for lower electronic states, 2 runs (72 to 78 atoms): 95 to 172 s each on 16 vCPUs (AMD EPYC).", "optB88-vdW single point on a slab in our DFT code, with a search for lower electronic states, 2 runs (72 to 78 atoms): 30 to 62 s each on 16 vCPUs (AMD EPYC).", "RPBE single point on a slab in our DFT code, with a search for lower electronic states, 2 runs (72 to 78 atoms): 39 to 46 s each on 16 vCPUs (AMD EPYC).", "searches for saddles and their ends with a learned potential, and not DFT (78 atoms): 23 s on one shared H100.", "rev-vdW-DF2 force constants of an adsorbate by finite differences in our DFT code (78 atoms): 430 s on 16 vCPUs (AMD EPYC)."]}